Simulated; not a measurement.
{"fragment": "CCHCHCC(CHC)CHO", "formula": "C8H4O", "face": "Ru(10-15)", "about": "Part of a network of reactions for the thermal atomic layer deposition of Ru on itself. The slab was cut from the crystal at rev-vdW-DF2's lattice (a = 2.711, c = 4.276 Å), and is 7.2 Å thick, with its lowest 50% of atoms held. It has narrow (0001) terraces, between steps of both close-packed sorts. In rev-vdW-DF2's tests of this slab with Cl, CO and an adatom, a finer k-mesh than the energies' moved an energy of adsorption by up to 0.01 eV (0.6%), a wider cell (where the site was the same) by 0.01 eV (0.6%), and more held layers by 0.13 eV (7.0%), where the percentages are of those energies' mean size.", "method": "Plane-wave PAW DFT. rev-vdW-DF2 made the structures and vibrations, from starts that learned potentials proposed, and r²SCAN+rVV10, optB88-vdW and RPBE are single points on those structures. optB88-vdW is close kin to rev-vdW-DF2, so their agreement shows little, and RPBE has no dispersion, so it binds large fragments too weakly. A star marks what is adsorbed. Each fragment is alone in its cell on a clean face, where a film that grows is crowded and rough. Energies are electronic, with no zero-point energy unless they say so. The slab is Ru80, with its lowest 40 atoms held, in a cell of 1.35 nm² by 22.5 Å, with a dipole correction. Its k-mesh is 2×2 shifted for structures and 3×3 for energies, which are extrapolated from a Gaussian smearing of 0.2 eV. Each energy had a search for lower electronic states. rev-vdW-DF2's also tested for a magnet, and the other methods have spin only where it found one. Free molecules and solids were relaxed in rev-vdW-DF2 too, in cells and meshes of their own, and each method has one cutoff for them and the slab. Atoms count as bonded within 1.22 times the sum of their covalent radii plus 0.1 Å, and hollows of different stacking aren't told apart. Wavenumbers are with the slab held still, so by the reduced mass the stretch of a bond to one of its atoms is too low, by up to about half where that atom is much the lighter.", "search": "The learned potential PET-MAD relaxed 112 starts, which were made by docking it at random sites. It then tried 96 changes to the lowest. Another learned potential relaxed 144 more starts. DFT relaxed 5 of the proposed structures.", "known_errors": ["Against 9 binding energies of H, O and small molecules on Ru, Rh and Ir, derived from measurements, the mean absolute error was 0.33 eV (29% of the mean size) in rev-vdW-DF2, 0.49 (43%) in r²SCAN+rVV10, 0.33 (29%) in optB88-vdW and 0.29 (25%) in RPBE. In rev-vdW-DF2, all of them were too strong. RPBE's error is mostly that of NH₃ and two alkanes, which it binds too weakly or not at all. In rev-vdW-DF2, 7 differences between them of over 0.2 eV (0.61 on average) were 25% off, and 100% had the right sign. So rev-vdW-DF2 missed our pass mark (0.2 eV and 25%, with differences under 50% off and 85% right in sign). Trends between faces are barely tested. No measured case had a halogen, a precursor or a large ligand, or was on Mo or a compound.", "A random 75 early fragments were searched again, about three times as hard and from another seed. In rev-vdW-DF2 that found a state over 0.1 eV lower (3% of a mean formation energy) in 6 of them, by at most 0.8 eV. The larger ones among them had had about 50 to 65 starts on PET-MAD, where later ones have 112."], "first_starts_that_became_something_else_on_PET-MAD": {"cyclo[C(C(CHC)(CHO))CCHCH]*": 2, "CCHCCC(CHC)CHO* + H*": 1, "cyclo[C(CCHCHC)CHCHOC]*": 1, "CHCH(C)CC(CHC)CHO*": 1, "others": 9}, "formation_energy_eV": {"reaction": "8 CH4(g) + H2O(g) → CCHCHCC(CHC)CHO* + 15 H2(g)", "rev-vdW-DF2": 7.36, "r²SCAN+rVV10": 8.34, "optB88-vdW": 7.7, "RPBE": 10.87, "range": "3.51 eV, 41% of their mean size (0.98 eV without RPBE)", "signs": "agree"}, "in_rev-vdW-DF2": {"bonded": "C to 3 Ru (×2); C to 1 Ru (×5); C to 4 Ru; O to 1 Ru", "bonds_to_the_slab_Å": {"C1–Ru(s)": [2.0, 2.06, 2.06], "C2–Ru(s)": [2.26], "C4–Ru(s)": [2.22], "C6–Ru(s)": [2.14, 2.23, 2.44], "C7–Ru(s)": [2.27], "C8–Ru(s)": [2.24], "C10–Ru(s)": [2.11, 2.13, 2.19, 2.29], "C11–Ru(s)": [2.27], "O13–Ru(s)": [2.03]}, "own_bonds_Å": {"C1–C2": 1.45, "C2–C4": 1.45, "C4–C6": 1.48, "C6–C7": 1.49, "C7–C8": 1.46, "C8–C10": 1.48, "C7–C11": 1.46, "C11–O13": 1.34}, "bader_charge_e": -2.09, "bader_charges_e": {"C1": -0.49, "C2": -0.12, "C4": -0.12, "C6": -0.34, "C7": -0.08, "C8": -0.11, "C10": -0.54, "C11": 0.54, "O13": -1.03}, "work_function_eV": {"clean": 4.87, "with_it": 4.62}, "d_band_centre_of_the_bonded_atoms_when_clean_eV": -1.46, "largest_move_of_a_slab_atom_Å": 0.2, "wavenumbers_cm-1": "138 183 218 281 297 313 326 341 356 392 410 426 453 470 488 513 574 637 680 740 754 779 803 867 939 1020 1046 1089 1116 1145 1194 1251 1280 1294 1308 2964 2976 2991 3015", "poses_and_their_eV_above_it_on_the_structures_mesh": [["C to 4 Ru; C to 1 Ru (×4); C to 2 Ru; C to 3 Ru; O to 1 Ru", -0.01], ["C to 3 Ru (×2); C to 1 Ru (×5); C to 4 Ru; O to 1 Ru", 0.0], ["C to 4 Ru; C to 1 Ru (×5); C to 2 Ru; C to 3 Ru; O to 2 Ru", 0.16], ["C to 4 Ru (×2); C to 1 Ru (×5); O to 1 Ru", 0.19], ["C to 4 Ru; C to 1 Ru (×3); C to 2 Ru (×2); C to 3 Ru; O to 2 Ru", 0.51]], "structure_Å": "C1 0.00 0.00 -0.06; C2 0.70 0.61 1.05; H3 1.01 0.02 1.92; C4 0.60 2.05 1.20; H5 0.84 2.47 2.18; C6 -0.34 2.85 0.36; C7 -1.28 3.79 1.03; C8 -1.02 5.22 0.94; H9 -1.38 5.87 1.75; C10 0.15 5.57 0.11; C11 -2.43 3.10 1.62; H12 -2.22 2.19 2.21; O13 -3.59 3.72 1.83; Ru(s) 0.45 -1.35 -1.47; Ru(s) 0.13 1.42 -1.56; Ru(s) -1.96 -0.21 -0.64; Ru(s) 2.37 1.64 -0.08; Ru(s) -0.11 4.08 -1.48; Ru(s) -2.24 2.49 -0.56; Ru(s) -2.51 5.24 -0.73; Ru(s) -0.45 6.79 -1.51; Ru(s) 1.72 6.99 -0.11; Ru(s) 2.08 4.36 -0.11; Ru(s) -4.54 3.62 0.04"}, "run_times": ["a search for a fragment's poses with the learned potential PET-MAD (93 atoms): 559 s on 16 vCPUs (AMD EPYC).", "relaxations with a learned potential, and not DFT (93 atoms): 35 s on one shared H100.", "rev-vdW-DF2 relaxation of a slab, 6 runs (80 to 93 atoms): 45 to 631 s each on 16 vCPUs (AMD EPYC, Intel Xeon).", "rev-vdW-DF2 single point on a slab, with a search for lower electronic states, 4 runs (80 to 93 atoms): 29 to 639 s each on 16 vCPUs (AMD EPYC, Intel Xeon).", "r²SCAN+rVV10 single point on a slab, with a search for lower electronic states, 2 runs (80 to 93 atoms): 156 to 336 s each on 16 vCPUs (AMD EPYC, Intel Xeon).", "optB88-vdW single point on a slab, with a search for lower electronic states, 2 runs (80 to 93 atoms): 54 to 111 s each on 16 vCPUs (AMD EPYC).", "RPBE single point on a slab, with a search for lower electronic states, 2 runs (80 to 93 atoms): 37 to 48 s each on 16 vCPUs (AMD EPYC).", "rev-vdW-DF2 force constants of an adsorbate by finite differences in the DFT code, 3 runs (93 atoms): 520 to 1,524 s each on 16 vCPUs (AMD EPYC, Intel Xeon)."]}